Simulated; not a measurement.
{"formula": "Ba5Cr5O14", "space_group": "P-3m1", "property": "relaxed structure and formation energy", "method": {"name": "r²SCAN", "program": "dft", "known_error": "On oxides and halides in our tests, it missed measured formation enthalpies by 0.07 eV per atom and volumes by 1% on average. Its competing phases and elements may have used any of our builds. Put on one zero, their energies agreed within 0.13 meV per atom in nine of ten, but about one magnetic run in fifty ended in another state."}, "notes": ["A learned potential took the relaxation's first steps, and DFT finished it. No distortion of lower symmetry was looked for, except any that an order of spins or orbitals brings, so the crystal may be unstable against one.", "The hull is built from a list of measured and predicted phases of these elements, in the same method. Most of those were relaxed by a learned potential and then loosely by DFT, which in a few left the potential's cell as it was.", "In our tests the cohesive energies of 22 transition metals missed by 0.4 eV per atom on average, and a compound carries its elements' errors in proportion.", "The states at the Fermi level are averaged over about 0.1 eV.", "A label such as Ba1 counts that element's sites, in the structure's order.", "The formation energy is relative to bcc Ba, antiferromagnetic bcc Cr and O₂ molecules.", "Our list of phases has no other structure of this formula, so none was compared.", "Without a U, r²SCAN can turn an insulating oxide or halide with moments into a metal.", "r²SCAN can give a metal moments that are too large, or that the real one lacks, and can choose the wrong order."], "caution": "Some of these results are doubtful; see the notes after them.", "values": {"formation_energy_eV_per_atom": -2.713, "energy_above_hull_meV_per_atom": 0, "cohesive_energy_eV_per_atom": 5.52, "band_gap_eV": 0.0, "states_at_fermi_level_per_eV_per_atom": 0.42, "unenhanced_sommerfeld_coefficient_mJ_per_K2_per_mol_of_atoms": 0.99, "density_g_per_cm3": 5.71, "volume_Å3_per_atom": 14.18, "magnetic_order": "ferrimagnetic", "kind_of_order_is_decided_in_this_method": false, "net_moment_μB_per_formula_unit": 0.0, "dimensions_of_bonding": 3, "is_polar": false, "nearest_neighbours_Å": {"Cr–O": 1.68, "Ba–O": 2.66}, "neighbours": {"Ba1": "12 O (6 at 2.82 and 6 at 3.31 Å)", "Ba2": "10 O (3 at 2.66, 1 at 2.72 and 6 at 2.91 Å)", "Ba3": "12 O (3 at 2.80, 6 at 2.89 and 3 at 3.27 Å) [BaO₁₂ anticuboctahedron]", "Cr1": "6 O at 1.95 Å [CrO₆ octahedron, angles 83 to 97°]", "Cr2": "6 O (3 at 1.94 and 3 at 2.07 Å) [CrO₆ octahedron, angles 84 to 94°]", "Cr3": "4 O (1 at 1.68 and 3 at 1.77 Å) [CrO₄ tetrahedron]", "O1": "1 Cr at 1.68 Å and 4 Ba (1 at 2.72 and 3 at 3.31 Å)", "O2": "2 Cr at 1.94 and 1.95 Å (79° apart) and 4 Ba (1 at 2.66, 1 at 2.80 and 2 at 2.89 Å)", "O3": "2 Cr at 1.77 and 2.07 Å (166° apart) and 4 Ba (1 at 2.82, 2 at 2.91 and 1 at 3.27 Å)"}, "shortest_distances_of_other_pairs_Å": {"Cr–Cr": 2.49, "Ba–Cr": 3.38, "Ba–Ba": 3.75}, "lowest_mixture_of_other_formulas": [{"formula": "BaCr2O4", "space_group": "Pmmn", "share_of_atoms": 0.438, "formation_energy_eV_per_atom": -2.631, "structure_is_from": "the Materials Project"}, {"formula": "Ba2CrO4", "space_group": "Pnma", "share_of_atoms": 0.292, "formation_energy_eV_per_atom": -2.784, "structure_is_from": "the Materials Project"}, {"formula": "Ba3Cr2O8", "space_group": "R-3m", "share_of_atoms": 0.271, "formation_energy_eV_per_atom": -2.727, "structure_is_from": "the Materials Project"}], "energy_above_that_mixture_meV_per_atom": -11}, "structure": {"cell": {"a": 5.73, "c": 11.968}, "sites": [["Ba", "1a", 0, 0, 0], ["Ba", "2d", "1/3", "2/3", 0.2326], ["Ba", "2d", "1/3", "2/3", 0.5738], ["Cr", "1b", 0, 0, 0.5], ["Cr", "2c", 0, 0, 0.292], ["Cr", "2d", "1/3", "2/3", 0.8652], ["O", "2d", "1/3", "2/3", 0.0055], ["O", "6i", 0.1511, 0.8489, 0.3953], ["O", "6i", 0.1677, 0.8323, 0.8102]], "relaxed_in": "r²SCAN", "before_relaxation": {"source": "a calculated one from the Materials Project", "space_group": "P-3m1", "cell": {"a": 5.834, "c": 12.24}, "sites": [["Ba", "1a", 0, 0, 0], ["Ba", "2d", "1/3", "2/3", 0.2296], ["Ba", "2d", "1/3", "2/3", 0.5768], ["Cr", "1b", 0, 0, 0.5], ["Cr", "2c", 0, 0, 0.2888], ["Cr", "2d", "1/3", "2/3", 0.866], ["O", "2d", "1/3", "2/3", 0.0062], ["O", "6i", 0.1493, 0.8507, 0.3983], ["O", "6i", 0.1655, 0.8345, 0.8082]]}}, "measured": ["The measured magnetic order is antiferromagnetic, with ferromagnetic layers antiparallel to their neighbours, at 5 K, by neutron diffraction, on a powder (Arévalo-López and Attfield, Journal of Solid State Chemistry, 2015).", "The measured Néel temperature is 250 K, though a fit to neutron diffraction gives 263 K, by magnetic susceptibility, on a polycrystal (Arévalo-López and Attfield, Journal of Solid State Chemistry, 2015).", "A real order can be non-collinear, or repeat over a longer distance than any of the few arrangements that are calculated."], "notes_on_the_results": {"notes": ["Another order lies about as low in the rougher runs, and the net moment is small, so the kind of order isn't decided.", "Through its 12 O, Ba1 shares faces with 6 Ba and 2 Cr, edges with 6 Ba and 6 Cr, and corners with 6 Ba. Through its 10 O, Ba2 shares faces with 7 Ba and 3 Cr, edges with 3 Cr, and corners with 6 Ba and 4 Cr. Through its 12 O, Ba3 shares faces with 7 Ba and 7 Cr, and corners with 9 Ba and 3 Cr. Through its 6 O, Cr1 shares faces with 6 Ba and 2 Cr, and corners with 6 Ba. Through its 6 O, Cr2 shares faces with 7 Ba and 1 Cr, and corners with 3 Ba and 3 Cr (Cr–O–Cr 166°). Through its 4 O, Cr3 shares a face with 1 Ba, edges with 6 Ba, and corners with 1 Ba and 3 Cr (Cr–O–Cr 166°).", "The relaxed crystal is itself among the listed phases, one from the Materials Project, and the Materials Project or the COD lists a sample in its space group.", "Its Fermi level lies about 0.1 eV below a gap of about 1.5 eV, with 1 hole between them for every 24 atoms. A functional without exact exchange, or a high symmetry, can spread out a carrier that the real crystal traps."]}, "run_times": {"relaxation_and_ground_state": ["r²SCAN single point, 5 runs (24 atoms, spin-polarised): from 18 s (75 k-points, light settings) to 74 s (375 k-points) on 4 vCPUs, summing to 3.6 min.", "r²SCAN single point (24 atoms, 450 k-points, spin-polarised): 4 s on one H100 GPU.", "r²SCAN single point (48 atoms, 225 k-points, spin-polarised): 32 s on 16 vCPUs (AMD EPYC).", "r²SCAN relaxation, 3 runs (spin-polarised): from 17 s (24 atoms, 144 k-points, 6 steps) to 85 s (48 atoms, 98 k-points, 9 steps) on 16 vCPUs, summing to 2.1 min.", "r²SCAN single point (24 atoms, 108 k-points, light settings): 23 s on 4 vCPUs (AMD EPYC).", "r²SCAN single point, 21 runs (spin-polarised, light settings): from 10 s (24 atoms, 108 k-points) to 39 s (48 atoms, 72 k-points) on 16 vCPUs (AMD EPYC), summing to 7.4 min.", "r²SCAN single point, 7 runs (spin-polarised, light settings): from 17 s (24 atoms, 108 k-points) to 56 s (48 atoms, 72 k-points) on 16 vCPUs (AMD EPYC), summing to 3.0 min.", "r²SCAN relaxation (24 atoms, 196 k-points, spin-polarised, 7 steps): 44 s on 16 vCPUs (AMD EPYC).", "r²SCAN single point with band energies, 2 runs (24 atoms, 450 k-points, spin-polarised): 34 s (bands at 46 k-points) and 56 s (bands at 112 k-points) on 16 vCPUs (AMD EPYC).", "Together these used 4.4 vCPU-hours and 4 s of an H100."]}}